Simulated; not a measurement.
{"formula": "CrSn2F6", "space_group": "C2/c", "property": "effective masses", "method": {"name": "r²SCAN+U+rVV10 without spin–orbit coupling or phonons, as the bare bands' conductivity masses, averaged over each edge's carriers at 300 K", "program": "The DFT code and BoltzTraP2 26.3.1"}, "notes": ["A carrier's mass is the harmonic mean over directions.", "The distance to the next band is the least at one k-point, among the states within 0.1 eV of the edge.", "A density-of-states mass is that of one band with both spins which would hold as many carriers.", "The moments are held in their order, which a real crystal may have lost at 300 K. Another order, even of nearly the same energy, can halve or double a heavy mass.", "Values are capped at 50 mₑ. A heavier mass is only rough, and the interpolation's noise can make it far too light.", "These masses can depend strongly on the U, and with the same U two codes differed by a quarter in one of our tests. Real carriers in such a crystal may hop as small polarons, which are left out.", "The remaining notes are on the crystal's structure and ground state.", "In our tests on five chlorides and bromides, the gap in r²SCAN with a U was up to 1.5 eV too narrow. We have tested no fluoride, whose gap may be several eV too narrow.", "r²SCAN+U+rVV10 can choose the wrong magnetic order, or give one to a crystal that really has none."], "caution": "Some of these results are doubtful; see the notes after them.", "values": {"electron_mass_mₑ": 2.8, "electron_masses_by_direction_mₑ": {"at 19° from the normal to the bc plane": 1.6, "at 19° from c": 3.5, "along b": 5.9}, "electron_density_of_states_mass_mₑ": 3.3, "effective_density_of_conduction_states_at_300_K_per_cm3": 1.5e+20, "conduction_bottom_at": "Γ", "distance_to_the_next_conduction_band_of_its_spin_eV": 0.0, "distance_to_the_conduction_bottom_of_the_other_spin_eV": 0.39, "hole_mass_mₑ": 12, "hole_masses_by_direction_mₑ": {"at 3° from [10−1]": 4.7, "at 22° from the normal to the ab plane": "over 50", "along b": "over 50"}, "hole_density_of_states_mass_mₑ": 11, "effective_density_of_valence_states_at_300_K_per_cm3": 9.6e+20, "valence_top_at": "Γ", "distance_to_the_next_valence_band_of_its_spin_eV": 0.0, "distance_to_the_valence_top_of_the_other_spin_eV": 1.67}, "structure": {"cell": {"a": 9.343, "b": 11.368, "c": 5.104, "beta": 104.04}, "sites": [["Cr", "4e", 0, 0.0881, 0.25], ["Sn", "8f", 0.1514, 0.3778, 0.0975], ["F", "8f", 0.1121, 0.3264, 0.4668], ["F", "8f", 0.1288, 0.0616, 0.6109], ["F", "8f", 0.1439, 0.1913, 0.0618]], "relaxed_in": "r²SCAN+U+rVV10 (U = 1 eV on Cr)", "starting_structure": "a calculated one from the Alexandria database"}, "ground_state": {"method": "r²SCAN+U+rVV10", "program": "dft", "energy_above_hull_meV_per_atom": 127, "magnetic_order": "ferromagnetic", "kind_of_order_is_decided_in_this_method": false}, "notes_on_the_results": {"notes": ["Holes, whose edge lies at Γ: 4.74 mₑ at 3° from [10−1], 63 at 22° from the normal to the ab plane and 64 along b, with a harmonic mean of 12.4. Their density-of-states mass, that of one band with both spins which would hold as many carriers as all their valleys do, is 11.3 mₑ. At the edge's own wavevector, the next band of its spin lies 0.14 eV lower. Among the states within 0.1 eV of the edge, that vertical distance falls to zero. The other spin's edge lies about 1.67 eV lower.", "The gap of these bands, 1.80 eV, is well under HSE06's, 3.15, but HSE06 can overstate the gaps of such compounds, so either may be the nearer.", "The remaining notes are on the crystal's structure and ground state.", "The crystal's relaxation moved far from the starting structure.", "The crystal's strongest bonds, judged by their lengths, formed chains before its relaxation, and now form a three-dimensional network.", "The magnetic order is undecided, since the lowest states are too close to rank with confidence.", "The gap depends on the order: in r²SCAN+U+rVV10 and on the same k-points, another state, with opposed spins and no net moment, has a gap that is 0.06 eV wider."], "on_the_method": {"known_error": "We have no test on magnets or on bands as narrow as its holes', whose masses depend strongly on the functional and the U, and whose real carriers often hop as small polarons."}}, "run_times": {"this_property": ["r²SCAN+U+rVV10 single point with band energies, 6 runs (18 atoms, 144 k-points, spin-polarised): from 23 s (bands at 72 k-points) to 59 s (bands at 320 k-points) on 16 vCPUs (AMD EPYC), summing to 4.0 min.", "BoltzTraP2, band interpolation and Boltzmann transport (18 atoms, 5 bands, 614 irreducible k-points): 25 s on 4 vCPUs (AMD EPYC).", "Together these used 66 vCPU-minutes."]}}